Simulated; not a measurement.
{"formula": "BaIF", "space_group": "P4/nmm", "property": "orbital make-up of the electronic states", "method": {"name": "r²SCAN+rVV10, with Löwdin's projections of the states", "program": "our DFT code", "known_error": "In our tests on 61 crystals, our DFT code and VASP agreed within 0.05 eV on a centre and 1 point on a share nine times in ten, but another choice of orbitals often changes a share by 10 to 60% of itself, and typically moves a centre by 0.1 eV, or by 0.3 for an early metal's d and 0.7 for a metal's p."}, "notes": ["Our DFT code projects the states on free atoms' orbitals, made orthogonal by Löwdin's method, and our own script averages over energy, so counts and shares are approximate.", "A shell's centre is the mean energy of the middle 80% of its filled states, over all its element's atoms, and its marks are the means around their 10% and 90% points. Its count includes its share of the bonds, so a formally empty shell has one too.", "What a shell has below the lowest energy that is counted, as in the 2s bands of N, O and F, is left out, so its count can be short.", "Energies are from the valence-band top, and states are counted down to −12 eV, or −17 for Ba 5p. A shell may have gaps between its marks, so its centre is a mean and needn't be a level. Weight in a distant band can pull a mark far out, and the centre too.", "The shares of the highest filled and the lowest empty state are means over any states that are degenerate with them. Those within 0.3 eV can differ, since a flatter band nearby can outweigh that state.", "The rest of the states lies in shells that aren't named, such as most elements' outer s, or in no orbital, as between the atoms. Most metals' empty p shells aren't projected on, so their neighbours' counts and shares take in part of that weight.", "The empty d shell of Ba is projected on for the shares, and not for the counts.", "The d shell of Ba is wide enough to take in part of the neighbours' states, so its weight in the filled states can be too high.", "These states are calculated without spin–orbit coupling, which would split Ba 5p and I 5p.", "The remaining notes are on the crystal's structure and ground state.", "The gap of a halide in r²SCAN+rVV10 is typically 25 to 35% too narrow, by our tests.", "With spin–orbit coupling a gap in r²SCAN+rVV10 is usually too narrow, so it needn't be nearer the real one than the gap without."], "values": {"filled_shells": {"Ba 5p": {"electrons_per_atom": 6.0, "centre_eV": -11.32, "lower_mark_eV": -11.8, "upper_mark_eV": -10.4}, "I 5p": {"electrons_per_atom": 5.7, "centre_eV": -0.92, "lower_mark_eV": -1.9, "upper_mark_eV": -0.3}, "F 2p": {"electrons_per_atom": 5.8, "centre_eV": -3.6, "lower_mark_eV": -3.8, "upper_mark_eV": -3.2}}, "shares_within_0.3_eV_of_the_valence_band_top_percent": {"I 5p": 90, "Ba 5d": 5, "F 2p": 2, "the rest": 2}, "shares_within_0.3_eV_of_the_conduction_band_bottom_percent": {"Ba 5d": 73, "I 5p": 1, "the rest": 26}, "shares_of_the_highest_filled_state_percent": {"I 5p": 93, "Ba 5d": 3, "F 2p": 2, "the rest": 2}, "shares_of_the_lowest_empty_state_percent": {"Ba 5d": 74, "the rest": 26}}, "structure": {"origin_choice": 2, "cell": {"a": 4.656, "c": 7.885}, "sites": [["Ba", "2c", 0.25, 0.25, 0.1692], ["I", "2c", 0.25, 0.25, 0.6528], ["F", "2a", 0.75, 0.25, 0]], "relaxed_in": "r²SCAN+rVV10", "starting_structure": "a measured one from the Crystallography Open Database"}, "ground_state": {"method": "r²SCAN+rVV10", "program": "our DFT code", "energy_above_hull_meV_per_atom": 0, "magnetic_order": "none"}, "notes_on_the_results": {"notes": ["The highest energy at which Ba 5p holds most of the states is −11.18 eV, and the next band begins 0.10 eV above that."]}, "run_times": {"this_property": ["Our DFT code, r²SCAN+rVV10 single point with density of states, 2 runs (6 atoms, 144 k-points, 1,008-point k-mesh for the density of states): 9 to 10 s each on 16 vCPUs (AMD EPYC).", "Of these, the runs added for the analysis of the shells (methods run: r²SCAN+rVV10) used 2.4 vCPU-minutes.", "Of these, the runs added for the analysis of the band edges (methods run: r²SCAN+rVV10) used 2.7 vCPU-minutes.", "A calculation may also rest on runs that weren't added for it."]}}